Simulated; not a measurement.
{"material": "amorphous SiO₂/largely crystalline HfO₂ with an oxide layer of 75% Na and 25% Ta", "family": "dipole layers between amorphous silica and largely crystalline hafnia", "design": {"dopant": "Na", "codopant": "Ta", "share": 25}, "added_cations_1e14_per_cm2": {"Na": 5.44, "Ta": 1.81}, "method": "Learned potentials made this structure. NEP89 quenched the two films, and PET-MAD relaxed them, and then, with every mass set to 25 u, melted the middle of the stack at 5000 K, held it at 3200 K for 4.5 ps, cooled it to 1400 K in 9 ps and then to 100 K, and relaxed it. r²SCAN at 500 eV (PAW, Γ point, dipole correction) then relaxed it for up to 12 steps, towards 0.12 eV/Å. Atoms tagged 0 stayed where the potentials put them, and those tagged 2 moved as one body. The undoped stacks' and crystalline oxides' values were calculated beforehand in the DFT code, with the same PAW files. A threshold shift is the vacuum step of a blank, which is the same stack with a layer of HfO₂, less this stack's.", "check_against_measurements": "This method missed its check: for six elements, differences between mean shifts were 0.32 V off, where 0.25 was allowed and predicting no change gives 0.44. That supports a large change's direction, and not its size. The other quantities are unchecked. No measured shift was compared for Na.", "limits": "There is no silicon channel, gate metal or fixed charge, and the layer was put at the interface by hand. The potentials have no explicit long-range electrostatics. PET-MAD's energies favour large dipoles more than r²SCAN's do, so it probably exaggerates differences between layers. The slab's free faces can set its gap. The melt's height is fixed by an assumed volume for each oxide, which the added thickness mostly repeats.", "note": "This is one small glass. Its step scatters from glass to glass by 0.6 to 1.2 V, depending on the layer, so only the mean of many is a prediction. A state's shares are as the DFT code divides it among the atoms, and another division would give other shares.", "zero_of_the_shifts": "The blank only adds HfO₂ to HfO₂, which should shift nothing, yet its vacuum step lies 0.26 ± 0.05 V from that of the stack with no layer, for an unknown cause. So the zero of these shifts is unsure by about that much, and those from the blank were mostly more negative than the measured ones.", "threshold_shift_of_all_cells_V": {"mean": -1.334, "standard_error": 0.088, "cells": 127, "mean_from_the_stack_with_no_layer": -1.066}, "r2SCAN": {"vacuum_step_hafnia_less_silica_eV": -0.58, "slab_gap_eV": 4.038, "highest_filled_state_shares": {"Si": 0.0, "O": 0.95, "Hf": 0.04, "Na": 0.0, "Ta": 0.0}, "lowest_empty_state_shares": {"Si": 0.23, "O": 0.63, "Hf": 0.03, "Na": 0.08, "Ta": 0.03}, "threshold_shift_V": -1.442, "largest_force_left_eV_per_angstrom": 0.094, "dopants": {"Na": {"effective_coordination_number": 4.14, "oxygen_bond_angstrom": 2.333, "share_of_its_oxygens_on_Si": 0.5, "share_of_its_oxygens_on_Hf": 0.58}, "Ta": {"effective_coordination_number": 4.75, "oxygen_bond_angstrom": 1.918, "share_of_its_oxygens_on_Si": 0.4, "share_of_its_oxygens_on_Hf": 0.6}}, "Si_O_Si_bridges": 44, "oxygens_on_one_Si": 9, "O_O_bonds": 0}, "structure_from_the_learned_potentials": {"cell_angstrom": [10.5, 10.5, 29.0], "elements": "Si O Si O Si O Si Si O O O Si O Si O O O Si O O O O Si O Si O O O O Si O O O O O O Si Si Si Si Si O O O O O Si O O O O O O O O O Si O O O Si Si O O O Si O Si O O Si Si O O Hf Hf O O Hf O Hf O O O O Hf Hf O Hf O Hf O O Hf O O O O O Hf O Hf O O O O Hf O O O O Hf O O Hf O O Hf Hf O O Hf O Hf Hf O Hf O O O Hf O O O Hf O O O O O O Hf Hf O Na O Na O O Ta O Ta O O Na Na O Na Na O", "tags": "0101000011111101111111011001100100101110100001111000001000010100110100101212211221211221122211122111212111112212111122111222121212212212221212221111111111111111", "positions_angstrom": [[3.743, 9.258, 7.479], [4.152, 9.626, 11.967], [0.996, 9.025, 6.637], [3.78, 1.515, 11.043], [5.669, 6.847, 7.645], [3.729, 0.395, 7.692], [1.188, 6.043, 6.318], [9.689, 3.949, 6.086], [0.991, 9.375, 14.66], [2.064, 7.754, 12.875], [7.369, 5.235, 10.728], [8.692, 1.185, 9.558], [1.433, 7.509, 10.302], [1.533, 4.138, 11.1], [6.398, 7.084, 9.07], [8.092, 9.171, 13.021], [5.484, 10.451, 14.148], [7.81, 4.428, 14.121], [0.385, 4.419, 9.959], [8.795, 10.366, 10.508], [6.596, 3.808, 14.927], [1.239, 2.854, 11.926], [3.985, 4.706, 6.439], [0.221, 1.402, 14.43], [2.979, 0.207, 11.574], [5.349, 4.508, 5.513], [6.988, 3.467, 7.347], [8.431, 2.589, 10.46], [4.506, 1.0, 20.01], [10.188, 5.199, 8.752], [9.614, 4.097, 7.714], [2.212, 0.464, 12.975], [8.946, 6.193, 9.036], [3.477, 3.138, 6.678], [1.374, 5.525, 11.978], [4.702, 2.614, 8.759], [4.73, 9.214, 13.486], [9.119, 9.117, 11.723], [4.311, 2.883, 10.32], [4.295, 1.884, 7.375], [7.345, 3.659, 11.145], [2.595, 9.152, 6.329], [4.532, 5.652, 7.689], [8.241, 4.316, 5.381], [0.747, 9.041, 8.248], [3.149, 4.022, 10.535], [1.046, 7.094, 11.816], [7.996, 8.002, 10.792], [10.079, 7.74, 12.002], [8.18, 1.117, 6.343], [0.695, 7.567, 5.97], [9.844, 1.242, 8.352], [0.072, 10.287, 6.149], [0.232, 5.026, 5.5], [1.935, 10.136, 10.47], [2.716, 5.594, 5.914], [6.854, 4.629, 6.196], [5.634, 1.477, 6.562], [7.288, 1.22, 8.754], [10.255, 10.229, 12.416], [9.772, 1.103, 6.701], [0.73, 0.101, 13.638], [5.046, 8.304, 7.142], [3.22, 8.6, 8.872], [5.755, 3.253, 11.036], [7.724, 6.646, 9.969], [6.85, 6.189, 6.705], [1.76, 8.845, 9.5], [0.929, 5.877, 7.929], [10.278, 2.436, 5.902], [2.09, 8.2, 14.43], [7.044, 1.832, 7.257], [1.933, 1.525, 19.08], [3.107, 3.087, 21.606], [8.907, 0.582, 18.202], [1.858, 6.578, 23.193], [5.962, 4.833, 23.616], [6.681, 8.6, 15.801], [2.908, 10.334, 19.103], [0.712, 4.829, 23.619], [1.859, 3.081, 23.193], [9.887, 2.158, 17.353], [8.357, 3.08, 21.607], [7.735, 9.323, 18.787], [4.953, 1.91, 16.058], [9.77, 8.329, 22.088], [7.109, 3.081, 23.193], [6.621, 3.791, 17.809], [0.512, 2.999, 19.031], [0.714, 8.329, 23.613], [4.521, 8.333, 22.088], [5.636, 10.082, 21.803], [1.833, 8.409, 19.442], [6.082, 10.195, 19.596], [7.201, 1.366, 19.322], [0.714, 1.331, 23.616], [8.356, 6.584, 21.606], [9.782, 1.474, 19.891], [1.467, 4.614, 19.847], [1.182, 8.232, 17.443], [3.155, 4.834, 23.565], [5.963, 6.459, 19.564], [0.384, 6.577, 21.803], [1.737, 7.092, 15.528], [2.512, 6.566, 17.754], [5.108, 8.315, 20.017], [8.464, 8.051, 17.338], [7.134, 6.678, 18.006], [0.387, 3.081, 21.802], [3.105, 10.08, 21.605], [3.597, 8.767, 14.568], [9.771, 4.829, 22.09], [9.339, 4.199, 19.452], [4.233, 5.464, 19.728], [7.598, 3.35, 19.612], [1.729, 3.912, 14.87], [8.406, 1.334, 23.564], [1.858, 10.079, 23.19], [5.83, 0.085, 16.162], [3.713, 3.924, 17.436], [7.594, 0.639, 16.642], [9.772, 1.332, 22.089], [5.963, 1.331, 23.618], [7.107, 6.582, 23.192], [2.532, 5.107, 16.283], [3.156, 8.331, 23.563], [2.355, 6.296, 19.687], [3.155, 1.333, 23.558], [8.98, 7.599, 15.362], [8.403, 4.832, 23.561], [4.521, 4.832, 22.089], [6.683, 4.86, 20.399], [8.406, 8.332, 23.565], [8.355, 10.083, 21.607], [0.136, 3.032, 15.632], [5.635, 3.082, 21.804], [3.106, 6.582, 21.606], [5.964, 8.334, 23.616], [4.345, 5.053, 15.344], [0.382, 10.08, 21.803], [10.047, 7.046, 17.918], [4.523, 1.331, 22.087], [7.109, 10.082, 23.194], [5.635, 6.583, 21.802], [5.024, 5.793, 13.391], [5.684, 7.935, 13.207], [2.824, 2.593, 13.541], [7.891, 3.62, 12.679], [2.355, 9.815, 17.306], [7.514, 7.882, 14.27], [4.957, 10.104, 17.942], [5.32, 3.679, 16.426], [9.185, 4.201, 14.941], [0.899, 4.095, 17.241], [5.967, 9.0, 10.686], [9.731, 2.142, 12.379], [10.002, 9.561, 17.471], [3.679, 3.078, 19.419], [9.044, 5.112, 17.378], [7.436, 5.989, 13.796]]}, "structure_after_r2SCAN": {"cell_angstrom": [10.5, 10.5, 29.0], "elements": "Si O Si O Si O Si Si O O O Si O Si O O O Si O O O O Si O Si O O O O Si O O O O O O Si Si Si Si Si O O O O O Si O O O O O O O O O Si O O O Si Si O O O Si O Si O O Si Si O O Hf Hf O O Hf O Hf O O O O Hf Hf O Hf O Hf O O Hf O O O O O Hf O Hf O O O O Hf O O O O Hf O O Hf O O Hf Hf O O Hf O Hf Hf O Hf O O O Hf O O O Hf O O O O O O Hf Hf O Na O Na O O Ta O Ta O O Na Na O Na Na O", "tags": "0101000011111101111111011001100100101110100001111000001000010100110100101212211221211221122211122111212111112212111122111222121212212212221212221111111111111111", "positions_angstrom": [[3.743, 9.258, 7.479], [3.983, 9.645, 11.985], [0.996, 9.025, 6.637], [3.713, 1.533, 11.013], [5.669, 6.847, 7.645], [3.729, 0.395, 7.692], [1.188, 6.043, 6.318], [9.689, 3.949, 6.086], [0.802, 9.468, 14.635], [1.997, 7.769, 12.96], [7.351, 5.2, 10.686], [8.68, 1.163, 9.566], [1.482, 7.548, 10.337], [1.541, 4.173, 11.098], [6.398, 7.084, 9.07], [8.026, 9.126, 13.041], [5.307, 10.568, 14.102], [7.507, 4.468, 14.119], [0.37, 4.418, 9.963], [8.756, 10.304, 10.448], [6.173, 3.932, 14.797], [1.262, 2.898, 11.941], [3.985, 4.706, 6.439], [0.079, 1.514, 14.408], [2.865, 0.275, 11.574], [5.349, 4.508, 5.513], [6.988, 3.467, 7.347], [8.397, 2.557, 10.499], [4.107, 1.126, 20.004], [10.188, 5.199, 8.752], [9.614, 4.097, 7.714], [2.07, 0.526, 12.961], [8.946, 6.193, 9.036], [3.477, 3.138, 6.678], [1.365, 5.567, 11.956], [4.702, 2.614, 8.759], [4.548, 9.3, 13.521], [9.049, 9.127, 11.724], [4.272, 2.891, 10.311], [4.295, 1.884, 7.375], [7.289, 3.64, 11.147], [2.595, 9.152, 6.329], [4.532, 5.652, 7.689], [8.241, 4.316, 5.381], [0.747, 9.041, 8.248], [3.128, 4.052, 10.483], [1.035, 7.138, 11.834], [7.94, 7.961, 10.834], [10.075, 7.804, 11.967], [8.18, 1.117, 6.343], [0.695, 7.567, 5.97], [9.844, 1.242, 8.352], [0.072, 10.287, 6.149], [0.232, 5.026, 5.5], [1.864, 10.196, 10.43], [2.716, 5.594, 5.914], [6.854, 4.629, 6.196], [5.634, 1.477, 6.562], [7.288, 1.22, 8.754], [10.104, 10.319, 12.409], [9.772, 1.103, 6.701], [0.577, 0.205, 13.623], [5.046, 8.304, 7.142], [3.22, 8.6, 8.872], [5.711, 3.241, 11.022], [7.715, 6.627, 9.972], [6.85, 6.189, 6.705], [1.76, 8.871, 9.504], [0.929, 5.877, 7.929], [10.278, 2.436, 5.902], [1.925, 8.307, 14.486], [7.044, 1.832, 7.257], [1.544, 1.642, 19.148], [2.678, 3.223, 21.609], [8.531, 0.688, 18.208], [1.43, 6.715, 23.195], [5.533, 4.969, 23.619], [6.507, 8.777, 15.8], [2.509, 10.458, 19.139], [0.283, 4.966, 23.622], [1.43, 3.217, 23.195], [9.661, 2.141, 17.343], [7.928, 3.216, 21.609], [7.348, 9.46, 18.783], [4.541, 2.011, 15.909], [9.342, 8.465, 22.091], [6.68, 3.218, 23.196], [6.214, 3.881, 17.758], [0.102, 3.092, 19.048], [0.285, 8.466, 23.615], [4.092, 8.469, 22.091], [5.207, 10.219, 21.806], [1.396, 8.563, 19.462], [5.683, 10.325, 19.596], [6.81, 1.484, 19.351], [0.285, 1.468, 23.618], [7.927, 6.72, 21.608], [9.39, 1.562, 19.899], [0.981, 4.74, 19.89], [0.784, 8.365, 17.468], [2.726, 4.971, 23.567], [5.474, 6.581, 19.569], [-0.044, 6.714, 21.806], [1.479, 7.232, 15.578], [2.088, 6.661, 17.819], [4.654, 8.46, 20.009], [8.08, 8.114, 17.415], [6.695, 6.79, 18.042], [-0.042, 3.218, 21.805], [2.676, 10.217, 21.607], [3.423, 8.913, 14.646], [9.342, 4.965, 22.092], [8.871, 4.235, 19.336], [3.752, 5.576, 19.75], [7.127, 3.474, 19.607], [1.395, 4.041, 14.901], [7.977, 1.471, 23.567], [1.429, 10.216, 23.192], [5.528, 0.232, 16.143], [3.337, 3.951, 17.402], [7.221, 0.915, 16.661], [9.343, 1.468, 22.091], [5.534, 1.467, 23.62], [6.678, 6.718, 23.194], [2.17, 5.225, 16.332], [2.727, 8.468, 23.566], [1.851, 6.429, 19.736], [2.726, 1.469, 23.56], [8.67, 7.479, 15.487], [7.974, 4.969, 23.564], [4.092, 4.969, 22.092], [6.228, 4.998, 20.387], [7.978, 8.468, 23.567], [7.926, 10.219, 21.61], [-0.163, 3.103, 15.67], [5.206, 3.218, 21.807], [2.677, 6.718, 21.608], [5.535, 8.47, 23.618], [3.996, 5.231, 15.41], [-0.046, 10.216, 21.805], [9.679, 7.164, 18.066], [4.094, 1.468, 22.09], [6.68, 10.218, 23.196], [5.206, 6.72, 21.804], [4.794, 5.853, 13.482], [5.49, 8.002, 13.261], [2.639, 2.602, 13.786], [7.761, 3.642, 12.704], [1.964, 9.94, 17.337], [7.323, 7.922, 14.302], [4.628, 10.263, 17.902], [4.936, 3.766, 16.375], [8.808, 4.204, 15.039], [0.521, 4.211, 17.266], [5.792, 8.766, 10.849], [9.708, 2.343, 12.397], [9.579, 9.65, 17.411], [3.253, 3.219, 19.429], [8.687, 5.236, 17.328], [7.222, 6.04, 13.75]]}, "run_times": ["melt and quench of 2 cells with the learned potential PET-MAD, 64 runs (160 atoms): 1,994 to 6,026 s each on 4 vCPUs (AMD EPYC, Intel Xeon).", "r²SCAN relaxation, 127 runs (160 atoms): 106 to 1,113 s each on 16 vCPUs (AMD EPYC, Intel Xeon).", "HSE06 single point, 4 runs (160 atoms): 590 to 739 s each on 16 vCPUs (AMD EPYC, Intel Xeon)."]}